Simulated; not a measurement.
{"formula": "BaAcMnS4", "space_group": "Cmcm", "property": "magnetic ground state among collinear orders", "method": {"name": "r²SCAN", "program": "dft", "known_error": "On metals of V to Ni other than oxides and halides in our tests, it told rightly whether a magnet has a net moment or is an antiferromagnet in 82 of 96, made strong magnets' net moments 14% too large on average, and gave moments to 13 of 22 that have no magnetic order."}, "notes": ["The moments are spins alone, and a site's is that within a sphere whose radius is about 0.4 of its atom's shortest bond.", "The values with spin–orbit coupling rest on a further run, with no atom moved and the spins started along c. All the others leave it out.", "The polarisation is averaged over about 0.1 eV.", "Without a U, r²SCAN can turn an insulating sulfide or selenide with moments into a metal, as r²SCAN did GaV₄S₈ in our tests, though most such metals had no gap in HSE06 either.", "r²SCAN can give a metal moments that are too large, or that the real one lacks, and can choose the wrong order."], "caution": "Some of these results are doubtful; see the notes after them.", "structure": {"cell": {"a": 6.64, "b": 15.494, "c": 6.655}, "sites": [["Ba", "4c", 0, 0.1079, 0.25], ["Mn", "4c", 0, 0.7532, 0.25], ["Ac", "4c", 0, 0.384, 0.25], ["S", "4c", 0, 0.577, 0.25], ["S", "4c", 0, 0.9102, 0.25], ["S", "8d", 0.25, 0.25, 0]], "relaxed_in": "r²SCAN", "starting_structure": "a calculated one from the Alexandria database"}, "values": {"magnetic_order": "ferromagnetic", "kind_of_order_is_decided_in_this_method": true, "net_moment_μB_per_formula_unit": 4.0, "magnetisation_T": 0.27, "site_moments_μB": {"Mn": 3.65}, "spin_polarisation_at_fermi_level_percent": 100, "whole_band_gap_of_the_insulating_spin_eV": 1.15, "with_spin_orbit": {"sizes_of_spin_moments_μB": {"Mn": 3.65}, "net_spin_moment_μB_per_formula_unit": 4.0}, "without_it_on_the_same_k_points": {"sizes_of_spin_moments_μB": {"Mn": 3.65}, "net_spin_moment_μB_per_formula_unit": 4.0}, "list_of_orders": [{"order": "parallel spins", "energy_meV_per_magnetic_atom": 0}, {"order": "spins opposed in none of the Mn–Mn pairs at 4.70 Å and all at 8.34 Å", "energy_meV_per_magnetic_atom": 9.3}, {"order": "spins opposed in 1/4 of the Mn–Mn pairs at 4.70 Å and 1/4 at 8.34 Å", "energy_meV_per_magnetic_atom": 31}, {"order": "spins opposed in half of the Mn–Mn pairs at 4.70 Å and none at 8.34 Å", "energy_meV_per_magnetic_atom": 63}, {"order": "spins opposed in all of the Mn–Mn pairs at 4.70 Å and none at 8.34 Å", "energy_meV_per_magnetic_atom": 285}]}, "ground_state": {"method": "r²SCAN", "program": "dft", "energy_above_hull_meV_per_atom": 22}, "notes_on_the_results": {"notes": ["By their coarse meshes of k-points, the list's energies can be several meV off.", "The pairs that S bridges at over 140° are Mn–S–Mn at 4.70 Å (180°).", "This is the lowest state found from nine collinear starts. The list's distances and energies, per Mn, are from rougher runs with fewer k-points, on the structure relaxed from parallel spins. With the two compared states relaxed and with the full k-points, the best other state lies 8.4 meV per Mn higher. The list leaves out further states, from +64 up.", "It is a half-metal, with its gap in the minority spin."]}}